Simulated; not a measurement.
{"formula": "Nd2(C3H2O6)3·6H2O", "space_group": "R32", "property": "relaxed structure and formation energy", "method": {"name": "r²SCAN+rVV10", "program": "our DFT code", "known_error": "On molecular and organic crystals with hydrogen in our tests, none with a Hubbard U, it put 14 formation energies 0.1 eV per atom below their measured enthalpies, and made volumes 5% too small, on average. Its competing phases and elements may have used one too. Put on one zero, their energies agreed within 0.13 meV per atom in nine of ten, but about one magnetic run in fifty ended in another state."}, "notes": ["The hull is built from a list of measured and predicted phases of these elements, in the same method. Most of those were relaxed by a learned potential and then loosely by DFT, which in a few left the potential's cell as it was.", "The formation energy leaves out zero-point energy, which matters with so much hydrogen.", "A label such as H1 counts that element's sites, in the structure's order.", "The formation energy is relative to double hcp Nd, H₂ molecules, graphite and O₂ molecules.", "Our list of phases has no other structure of this formula, so none was compared.", "Nd is calculated as trivalent, with its 4f electrons held in the core, so their moment and levels are left out. Its PAW file is pslibrary's, regenerated with an added f projector that was set by agreement with VASP.", "Holding 4f in the core leaves false steps in formation energy from one lanthanide to the next. In our tests against measurement, and relative to La₂O₃, the sesquioxides in plain r²SCAN are bound too weakly by 0.4 eV for each Pr, 0.25 for Nd and 0.1 for Sm, and too strongly by up to 0.1 for Tb to Er and 0.2 for Tm. Gd's and Lu's, with 4f in the valence, are 0.15 and 0.2 too weak on that scale. The steps are smaller in alloys. The energy above the hull mostly cancels these steps. A frozen 4f shell overstates the lanthanides' contraction. In our r²SCAN tests against measured cells, insulators' volumes were typically 2% too large with Pr or Nd and 1 to 2% too small with Dy to Tm, against 0.5% too large with Y, La or Lu.", "The gap in r²SCAN+rVV10 is usually too narrow, but the 4f levels that are left out, above all Pr's and Tb's, can really lie inside a wide gap, and make the real one narrower still."], "values": {"formation_energy_eV_per_atom": -1.356, "energy_above_hull_meV_per_atom": 69, "band_gap_eV": 4.54, "gap_is_direct": false, "least_direct_gap_eV": 4.55, "density_g_per_cm3": 2.37, "volume_Å3_per_atom": 10.54, "magnetic_order_without_4f_moments": "none", "dimensions_of_bonding": 2, "is_polar": false, "nearest_neighbours_Å": {"H–O": 0.97, "C–O": 1.25, "Nd–O": 2.42}, "neighbours": {"Nd": "9 O (3 at 2.42, 3 at 2.49 and 3 at 2.51 Å)", "H1 and H3": "1 O at 0.98 to 1.01 Å, facing 1 O at 1.58 to 1.69 Å (O–H···O 171 to 173°)", "H2": "1 O at 0.97 Å, facing 1 O at 1.92 Å (O–H···O 174°)", "C1": "2 O at 1.39 Å (113° apart) and 2 C at 1.56 Å", "C2": "2 O at 1.25 and 1.26 Å (126° apart) and 1 C at 1.56 Å", "O1": "2 H at 0.97 and 0.98 Å (108° apart) and 1 Nd at 2.42 Å", "O2": "1 C at 1.26 Å and 1 Nd at 2.49 Å", "O3": "1 C at 1.25 Å", "O4": "1 H at 1.01 Å, 1 C at 1.39 Å and 1 Nd at 2.51 Å"}, "lowest_mixture_of_other_formulas": [{"formula": "H2O", "space_group": "R-3", "share_of_atoms": 0.509, "formation_energy_eV_per_atom": -1.067, "structure_is_from": "the Materials Project"}, {"formula": "Nd2(CO3)3", "space_group": "I2_13", "share_of_atoms": 0.264, "formation_energy_eV_per_atom": -2.448, "structure_is_by_analogy": true}, {"formula": "CO2", "space_group": "Pa-3", "share_of_atoms": 0.17, "formation_energy_eV_per_atom": -1.384, "structure_is_from": "the Materials Project"}, {"formula": "C", "share_of_atoms": 0.057}], "energy_above_that_mixture_meV_per_atom": 69}, "structure": {"cell": {"a": 9.672, "c": 20.684}, "sites": [["Nd", "6c", 0, 0, 0.2307], ["H", "18f", 0.0261, 0.8333, 0.6457], ["H", "18f", 0.089, 0.8424, 0.873], ["H", "18f", 0.0706, 0.5682, 0.7875], ["C", "9d", 0.4637, 0, 0], ["C", "18f", 0.0215, 0.3095, 0.3929], ["O", "18f", 0.0112, 0.8289, 0.1477], ["O", "18f", 0.0362, 0.2727, 0.7608], ["O", "18f", 0.0578, 0.4912, 0.2661], ["O", "18f", 0.0561, 0.8566, 0.3191]], "relaxed_in": "r²SCAN+rVV10", "before_relaxation": {"source": "a measured one from the Crystallography Open Database", "space_group": "R32", "cell": {"a": 9.697, "c": 20.976}, "sites": [["Nd", "6c", 0, 0, 0.2322], ["H", "18f", 0.011, 0.827, 0.6506], ["H", "18f", 0.077, 0.834, 0.8715], ["H", "18f", 0.0863, 0.5757, 0.7945], ["C", "9d", 0.4629, 0, 0], ["C", "18f", 0.0218, 0.3108, 0.3922], ["O", "18f", 0.0108, 0.8293, 0.1492], ["O", "18f", 0.0337, 0.2691, 0.7602], ["O", "18f", 0.0526, 0.487, 0.2674], ["O", "18f", 0.057, 0.858, 0.32]]}}, "measured": ["Measured at 203 K: a = 9.697 Å and c = 20.976 Å (CrystEngComm, 2012; COD 7207589). The relaxed volume is 1.9% smaller. In the measured cell, the relaxed fractional coordinates put every atom but H within 0.06 Å of its measured place, and every H within 0.20 Å. A measured place of H is often rough, above all where it was found with X-rays, which hardly see H and put it too near the atom that it is bonded to."], "notes_on_the_results": {"notes": ["DFT reaches this structure both by itself and after a learned potential has taken the relaxation's first steps. No distortion of lower symmetry was looked for, except any that an order of spins or orbitals brings, so the crystal may be unstable against one.", "The strongest bonds, judged by their lengths, form layers, and the shortest contact between those is H–O at 1.69 Å. Between atoms other than H it is O–O at 2.67 Å.", "No moments survive from a start with parallel spins.", "The band gap is indirect, from a point near k = (0.05, 0, 1.33) to a point near k = (0.36, 0.36, 0). The least direct gap lies at a point near k = (0.05, 0, 1.33). Here k is in the reciprocal axes of the conventional cell."]}, "run_times": {"relaxation_and_ground_state": ["The learned potential PET-OMat, first guess at the structure, which DFT may not use (53 atoms): 16 s on 4 vCPUs (AMD EPYC).", "Our DFT code, r²SCAN+rVV10 single point, 2 runs (53 atoms, 3×3×3 k-mesh, spin-polarised): 18 to 19 s each on 16 vCPUs (AMD EPYC).", "Our DFT code, r²SCAN+rVV10 relaxation, 4 runs (53 atoms): from 16 s (16 k-points, 6 steps) to 29 s (3×3×3 k-mesh, 9 steps) on 16 vCPUs (AMD EPYC), summing to 90 s.", "Our DFT code, r²SCAN+rVV10 single point with band energies, 3 runs (53 atoms, 3×3×3 k-mesh): from 13 s (bands at 14 k-points) to 19 s (bands at 32 k-points) on 16 vCPUs (AMD EPYC), summing to 50 s.", "Together these used 48 vCPU-minutes."]}}